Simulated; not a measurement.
{"formula": "Fe5Pt6Cu", "space_group": "Cmmm", "property": "relaxed structure and formation energy", "method": {"name": "r²SCAN", "program": "our DFT code", "known_error": "On magnetic metals in our tests, it missed measured formation enthalpies by 0.08 eV per atom and volumes by 2% on average. Its competing phases and elements may have used any of our builds. Put on one zero, their energies agreed within 0.13 meV per atom in nine of ten, but about one magnetic run in fifty ended in another state."}, "notes": ["A learned potential took the relaxation's first steps, and DFT finished it. No distortion of lower symmetry was looked for, except any that an order of spins or orbitals brings, so the crystal may be unstable against one.", "The values with spin–orbit coupling rest on a further run, with no atom moved and the spins started along c. All the others leave it out. In our tests on six compounds, our DFT code and VASP differed by 0.01 eV per atom on average in the coupling's effect on the formation energy.", "The hull is built from a list of measured and predicted phases of these elements, in the same method. Most of those were relaxed by a learned potential and then loosely by DFT, which in a few left the potential's cell as it was.", "In our tests the cohesive energies of 22 transition metals missed by 0.4 eV per atom on average, and a compound carries its elements' errors in proportion.", "The states at the Fermi level are averaged over about 0.1 eV.", "A label such as Fe1 counts that element's sites, in the structure's order.", "The formation energy is relative to ferromagnetic bcc Fe, fcc Pt and fcc Cu.", "Our list of phases has no other structure of this formula, so none was compared.", "r²SCAN puts the magnetic metals Cr, Fe and Co too low in energy beside many of their compounds, so one that has been made can seem unstable, most of all where that element is among its competing phases. In our tests, the formation energies of CoSb, Co₂P, Zr₂Co, HfCo₂, FeGe, FeSi and Cr₃Si lay about 0.1 to 0.2 eV per atom above measured ones, but those of Pt's alloys with Cr or Fe (CrPt₃, FePt, FePt₃ and Fe₃Pt) lay about as far below.", "r²SCAN can give a metal moments that are too large, or that the real one lacks, and can choose the wrong order."], "values": {"formation_energy_eV_per_atom": -0.323, "energy_above_hull_meV_per_atom": 13, "cohesive_energy_eV_per_atom": 5.43, "band_gap_eV": 0.0, "states_at_fermi_level_per_eV_per_atom": 0.45, "unenhanced_sommerfeld_coefficient_mJ_per_K2_per_mol_of_atoms": 1.07, "density_g_per_cm3": 15.06, "volume_Å3_per_atom": 13.9, "magnetic_order": "ferromagnetic", "kind_of_order_is_decided_in_this_method": true, "net_moment_μB_per_formula_unit": 18.8, "formation_energy_with_spin_orbit_eV_per_atom": -0.308, "band_gap_with_spin_orbit_eV": 0.0, "states_at_fermi_level_with_spin_orbit_per_eV_per_atom": 0.47, "dimensions_of_bonding": 3, "is_polar": false, "nearest_neighbours_Å": {"Fe–Pt": 2.64, "Pt–Cu": 2.64}, "neighbours": {"Fe1": "8 Pt (4 at 2.65 and 4 at 2.71 Å) and 4 Fe at 2.82 Å [cuboctahedron]", "Fe2": "8 Pt (2 at 2.64 and 6 at 2.71 Å) and 4 Fe (2 at 2.64 and 2 at 2.82 Å) [cuboctahedron]", "Fe3": "8 Pt (6 at 2.64 and 2 at 2.69 Å), 2 Cu at 2.71 Å and 2 Fe at 2.88 Å [cuboctahedron]", "Pt1": "6 Fe (2 at 2.64, 2 at 2.65 and 2 at 2.71 Å), 2 Cu at 2.70 Å and 4 Pt at 2.77 Å [cuboctahedron]", "Pt2": "7 Fe (3 at 2.64, 1 at 2.69 and 3 at 2.71 Å), 1 Cu at 2.64 Å and 4 Pt (2 at 2.75 and 2 at 2.77 Å) [cuboctahedron]", "Cu": "8 Pt (4 at 2.64 and 4 at 2.70 Å) and 4 Fe at 2.71 Å [cuboctahedron]"}, "shortest_distances_of_other_pairs_Å": {"Cu–Cu": 3.91}, "lowest_mixture_of_other_formulas": [{"formula": "FePt", "space_group": "P4/mmm", "share_of_atoms": 0.667, "formation_energy_eV_per_atom": -0.341, "structure_is_from": "the Materials Project"}, {"formula": "FePt2Cu", "space_group": "I4/mmm", "share_of_atoms": 0.333, "formation_energy_eV_per_atom": -0.327, "structure_is_from": "OQMD"}], "energy_above_that_mixture_meV_per_atom": 13}, "structure": {"cell": {"a": 3.914, "b": 11.699, "c": 7.286}, "sites": [["Fe", "2a", 0, 0, 0], ["Fe", "4i", 0, 0.326, 0], ["Fe", "4j", 0, 0.3403, 0.5], ["Pt", "4l", 0, 0.5, 0.2448], ["Pt", "8n", 0, 0.1672, 0.2568], ["Cu", "2d", 0, 0, 0.5]], "relaxed_in": "r²SCAN", "before_relaxation": {"source": "a calculated one from the Alexandria database", "space_group": "Cmmm", "cell": {"a": 3.9, "b": 11.675, "c": 7.431}, "sites": [["Fe", "2a", 0, 0, 0], ["Fe", "4i", 0, 0.3305, 0], ["Fe", "4j", 0, 0.3328, 0.5], ["Pt", "4l", 0, 0.5, 0.2493], ["Pt", "8n", 0, 0.167, 0.2494], ["Cu", "2d", 0, 0, 0.5]]}}, "run_times": {"relaxation_and_ground_state": ["The learned potential PET-OMat, first guess at the structure, which DFT may not use (12 atoms): 9 s on 4 vCPUs (AMD EPYC).", "Our DFT code, r²SCAN single point, 3 runs: from 27 s (12 atoms, 300 k-points, light settings) to 34 s (24 atoms, 24 k-points, spin-polarised) on 4 vCPUs (Intel Xeon), summing to 94 s.", "Our DFT code, r²SCAN single point, 33 runs (spin-polarised): from 6 s (12 atoms, 300 k-points, light settings) to 80 s (48 atoms, 72 k-points, light settings) on 16 vCPUs, summing to 18 min.", "Our DFT code, r²SCAN relaxation, 7 runs (spin-polarised): from 19 s (12 atoms, 540 k-points, 4 steps) to 91 s (24 atoms, 180 k-points, 5 steps) on 16 vCPUs, summing to 5.2 min.", "Our DFT code, r²SCAN single point with band energies (12 atoms, 540 k-points, bands at 204 k-points, spin-polarised): 61 s on 16 vCPUs (Intel Xeon).", "Our DFT code, r²SCAN single point with density of states (12 atoms, 108 k-points, 864-point k-mesh for the density of states, spin-polarised): 43 s on 16 vCPUs (Intel Xeon).", "Our DFT code, r²SCAN+SOC single point with density of states (12 atoms, 108 k-points, 864-point k-mesh for the density of states): 76 s on 16 vCPUs (Intel Xeon).", "Together these used 7.1 vCPU-hours."]}}